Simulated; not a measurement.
{"formula": "YIn3Te4", "space_group": "R-3m", "property": "optical response and colour of a metal", "method": {"name": "r²SCAN+rVV10", "program": "dft", "known_error": "In our tests on 21 metals, its reflectance near 633 nm missed the measured one by 4 percentage points in the median, but by 19 to 28 in copper, TiN and AuAl₂, and in an earlier test by 38 in VN."}, "notes": ["The spectrum is that of independent particles, without local fields or spin–orbit coupling. The free electrons' damping isn't calculated, but taken as 0.1 eV. The transitions between bands are smeared by 0.1 eV, and their lifetimes, which would smooth peaks and dips, are left out.", "A reflectance is a flat surface's at normal incidence, and the colour is that of its mirror reflection in daylight. They and ε are means over polarisations. The film is free-standing and has that mean ε, and the sunlight is AM1.5G. The sphere is far smaller than the wavelength, and a value for a range is a mean over photon energy. The dip is the lowest clear local minimum from 390 to 750 nm, and its place is only rough.", "The lowest plasmon is taken as the first energy at which ε₁ rises through zero with an ε₂ under 2, or under 5 if that zero is sharp. The strongest peak of energy loss can lie far higher. Over 8 eV ε₁ often grazes zero, so the plasmon can be many eV wide, and another zero could have counted. Its energy hasn't been tested against measurement."], "structure": {"cell": {"a": 4.364, "c": 46.034}, "sites": [["Y", "3a", 0, 0, 0], ["In", "3b", 0, 0, 0.5], ["In", "6c", 0, 0, 0.2467], ["Te", "6c", 0, 0, 0.1292], ["Te", "6c", 0, 0, 0.3721]], "relaxed_in": "r²SCAN+rVV10", "starting_structure": "a calculated one from the Alexandria database"}, "values": {"unscreened_plasma_energy_of_free_electrons_eV": 1.76, "least_unscreened_plasma_energy_over_polarisations_eV": 1.0, "polarisation_of_plasmon_and_onset": "across c", "lowest_plasmon_eV": 14.03, "interband_onset_eV": null, "reflectance_percent": {"450 nm": 49, "550 nm": 43, "633 nm": 37, "650 nm": 36}, "permittivity_at_633_nm": {"ε1": 14, "ε2": 7.8}, "dip_in_reflectance": {"wavelength_nm": 720, "reflectance_percent": 35}, "interband_ε2": {"0.5 eV": 6.5, "0.75 eV": 16, "1 eV": 17, "1.25 eV": 11, "1.5 eV": 10, "2 eV": 7.9, "3 eV": 28, "5 eV": 6.9}, "colour_CIELAB": {"L*": 71, "a*": -2, "b*": -7, "C*": 8}, "sunlight_absorbed_by_an_opaque_piece_percent": 58, "daylight_through_a_10_nm_film_percent": 31, "width_of_hyperbolic_range_eV": 0.0, "absorption_of_a_small_sphere_in_water_um2_per_um3": {"400 to 700 nm": 6.9, "700 to 1350 nm": 5.0}, "mean_interband_ε2_from_800_to_2500_nm": 13}, "ground_state": {"method": "r²SCAN+rVV10", "program": "dft", "energy_above_hull_meV_per_atom": 62, "magnetic_order": "none"}, "notes_on_the_results": {"notes": ["The free electrons' plasma energy is 1.76 eV (2.0 across c and 1.0 along c). The plasmon is given for light polarised across c, where the crystal conducts best. That polarisation's ε₁ first rises through zero at 0.42 eV, but with an ε₂ of 9.5 that is too damped to count as a plasmon. The lowest zero that is sharp, or has little loss, is the plasmon at 14.03 eV.", "Up to 8 eV, the mean ε₂ of the transitions between bands has local peaks of 20 at 0.9 eV and 28 at 3.0 eV. For light polarised across c, the ε₂ of the transitions between bands is already over 1 at 0.3 eV, the lowest energy that is looked at, so no onset is given. A clear window, in which it stays under 1 just above the plasmon, is looked for only where the plasmon lies under 5 eV.", "At 633 nm, depending on the polarisation, it reflects 35% across c and 40% along c, a contrast of 5 points.", "Between 0.5 and 5 eV, a small sphere of it in water absorbs with its most prominent peak at 1.56 eV, where its cross-section for each volume is 6.0 μm² per μm³ and ε is 7.7 + 11i for the polarisation that absorbs most. By 5 eV that cross-section has risen further, to 77. The sphere's plasmon needs ε₁ near −3.5 and a small ε₂.", "From 3.46 eV to 3.74 eV, ε₁ is negative for one polarisation and positive for another, and that is the widest of several such stretches. But to count as hyperbolic it has to be larger in size than ε₂ in both, and no such range is 0.05 eV wide. Within that stretch it comes nearest at 3.51 eV, where ε is −1.9 + 14i across c and 1.9 + 13i along c."]}, "run_times": {"this_property": ["r²SCAN+rVV10 single point with independent-particle optics (8 atoms, 256 k-points, 132 bands, k·p interpolation between the k-points): 66 s on 4 vCPUs (AMD EPYC)."]}}